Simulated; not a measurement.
{"material": "CuAu(101) on Sn-ended SrSnO₃(010) (orthorhombic perovskite structure)", "family": "metal films on oxides and halides", "design": {"metal": "CuAu(101)", "substrate": "SrSnO3(010):Sn"}, "interface": "CuAu(101) on Sn-ended SrSnO₃(010) (orthorhombic perovskite structure)", "metal_structure": "L1₀", "model": "A clean film on a clean face, at 0 K. It is strained to a common cell with at least six of its atoms to a layer, and never to a smaller one or a multiple of that, even where the two lattices match, so it usually meets the face at many different sites. The work of adhesion is the work to part them, or twice the metal's surface energy if that is less. The contact angle follows from it by the Young–Dupré equation.", "method": "r²SCAN+rVV10 with PAW at 450 eV, in the DFT code. The learned potential PET-MAD searched for the face's reconstruction and the film's placing, and DFT relaxed the lowest that it found, with the ceramic's lower half held and the film's outer layers rigid. There is no dipole correction. Each material's crystal and surface energy, and an insulator's band edges, were calculated once beforehand, and aren't among this design's timed runs.", "check_against_measurements": {"summary": "The work of adhesion was compared with published wetting, mostly read at second hand (Harding 1970, Ogino 1973, Li 1992, Gladkikh 2015, and others). Nearly all is of liquid drops, whose works were divided by 0.78, the median ratio of the liquids' measured tensions to the calculated surface energies. On 46 pairs, changes were 0.73 J/m² off, against 0.84 for predicting none, but changes of substrate alone were no better than predicting none, and Fe, Co and Ni on silica came out about 1 J/m² too low. So the least change is supported only for a change of metal. A single contact angle, fitted to all pairs, does better, at 0.60. Pairs that reacted in the laboratory were left out, though some are allowed here, such as Ti on MgO. The angle was not scored, and the height and the barrier are unchecked. Three pairs that were found later, on Y₂O₃ and BaTiO₃, were missed by 0.4 to 0.6 J/m², and leave those figures nearly as they are. Only 16 of the listed crystals were compared, so the rest are unchecked, as are films of Sb, Bi and compounds.", "properties": {"work of adhesion": {"bar": "missed, with an error in a change of 0.73 J/m² where at most 0.45 was allowed, and 73% of signs right where 80% were needed", "least_change_taken_as_resolved": "0.8 J/m²"}}, "failed": {"a work of adhesion's change between two substrates": "an error in a change of 0.68 J/m², against a bar of 0.45 and 0.60 for predicting no change"}}, "known_limit": "The work to part is the strained film's, while the metal's surface energy is the unstrained one. The contact angle, the cap on the work of adhesion and any interface energy therefore mix the two, and may be biased where the strain changes the film's area by over 5%, as it does in this cell. The size of that bias wasn't calculated.", "warnings": ["This face's ending names its highest atoms, or an ionic crystal's highest cation, which needn't make up its whole outer plane.", "The film is perfectly ordered, and none of its elements is let gather at a face. Its contact angle is only formal."], "work_of_adhesion_J_per_m2": 1.45, "work_to_part_J_per_m2": 1.45, "work_to_part_before_sides_relax_J_per_m2": 1.86, "work_to_part_by_PET_MAD_J_per_m2": 1.03, "given_back_as_sides_relax_J_per_m2": {"film": 0.14, "ceramic": 0.28}, "contact_angle_degrees": 88, "metal_surface_energy_J_per_m2": 1.41, "ceramic_surface_energy_mean_of_both_faces_J_per_m2": 1.5, "first_layer_above_highest_ceramic_atom_angstrom": 2.0, "first_layer_to_nearest_ceramic_atom": {"Au–Sr": {"least_angstrom": 4.61, "mean_angstrom": 4.89, "film_atoms": 7, "film_atoms_near_the_least": 4, "near_means_within_angstrom": 0.35}, "Au–O": {"least_angstrom": 2.35, "mean_angstrom": 2.9, "film_atoms": 7, "film_atoms_near_the_least": 2, "near_means_within_angstrom": 0.35}, "Au–Sn": {"least_angstrom": 2.75, "mean_angstrom": 3.04, "film_atoms": 7, "film_atoms_near_the_least": 4, "near_means_within_angstrom": 0.35}, "Cu–Sr": {"least_angstrom": 4.31, "mean_angstrom": 4.64, "film_atoms": 7, "film_atoms_near_the_least": 5, "near_means_within_angstrom": 0.35}, "Cu–O": {"least_angstrom": 1.99, "mean_angstrom": 2.39, "film_atoms": 7, "film_atoms_near_the_least": 5, "near_means_within_angstrom": 0.35}, "Cu–Sn": {"least_angstrom": 2.64, "mean_angstrom": 2.95, "film_atoms": 7, "film_atoms_near_the_least": 4, "near_means_within_angstrom": 0.35}}, "in_the_top_angstrom_of_a_cell_of_the_bare_face": "4 O and 2 Sn", "area_angstrom2": 97.8, "film_principal_strains": [0.0654, 0.0155], "angle_as_laid_between_film_shortest_in_plane_bond_and_face_shortest_repeat_degrees": 0.0, "k_mesh": [5, 2, 1], "electron_barrier_with_HSE06_edges_eV": 1.15, "ceramic_HSE06_gap_on_its_mesh_eV": 3.64, "barrier_range_over_the_middle_atoms_eV": 0.17, "barrier_definition": "The bulk's HSE06 conduction edge, lined up on the electrostatic potential at the slab's middle atoms, less the slab's r²SCAN+rVV10 Fermi level. The range is the span of those atoms' line-ups. That span is between single sites of a thin, relaxed slab, and isn't the mean's error. In 173 test designs the innermost atoms alone moved the mean by at most about 0.25 eV.", "bulk_HSE06_and_r2SCAN_edges_seconds_on_16_CPUs": 79, "crystals": ["SrSnO₃ is indexed in Pnma, with a = 5.713 Å, b = 8.066 Å, c = 5.703 Å, as DFT relaxed it. It started from the Crystallography Open Database's entry 9014162, which PET-MAD relaxed first.", "CuAu is indexed in P4/mmm, with a = 2.845 Å, c = 3.533 Å, as DFT relaxed it. It started from the Crystallography Open Database's entry 9004223, which PET-MAD relaxed first."], "structure_relaxed_by_PET_MAD": {"cell_angstrom": [[5.703, 0.0, 0.0], [0.0, 17.14, 0.0], [0.0, 0.0, 34.188]], "elements": ["Sr", "Sr", "Sr", "Sr", "Sr", "Sr", "O", "O", "O", "O", "O", "O", "O", "O", "O", "O", "O", "O", "Sn", "Sn", "Sn", "Sn", "Sn", "Sn", "O", "O", "O", "O", "O", "O", "Sr", "Sr", "Sr", "Sr", "Sr", "Sr", "O", "O", "O", "O", "O", "O", "O", "O", "O", "O", "O", "O", "Sn", "Sn", "Sn", "Sn", "Sn", "Sn", "O", "O", "O", "O", "O", "O", "Sr", "Sr", "Sr", "Sr", "Sr", "Sr", "O", "O", "O", "O", "O", "O", "O", "O", "O", "O", "O", "O", "Sn", "Sn", "Sn", "Sn", "Sn", "Sn", "O", "O", "O", "O", "O", "O", "Sr", "Sr", "Sr", "Sr", "Sr", "Sr", "O", "O", "O", "O", "O", "O", "O", "O", "O", "O", "O", "O", "Sn", "Sn", "Sn", "Sn", "Sn", "Sn", "O", "O", "O", "O", "O", "O", "Cu", "Cu", "Cu", "Cu", "Cu", "Cu", "Cu", "Au", "Au", "Au", "Au", "Au", "Au", "Au", "Cu", "Cu", "Cu", "Cu", "Cu", "Cu", "Cu", "Au", "Au", "Au", "Au", "Au", "Au", "Au", "Cu", "Cu", "Cu", "Cu", "Cu", "Cu", "Cu", "Au", "Au", "Au", "Au", "Au", "Au", "Au", "Cu", "Cu", "Cu", "Cu", "Cu", "Cu", "Cu", "Au", "Au", "Au", "Au", "Au", "Au", "Au"], "positions_angstrom": [[2.941, 0.195, 5.661], [2.941, 5.908, 5.661], [2.941, 11.621, 5.661], [5.611, 3.051, 5.661], [5.611, 8.764, 5.661], [5.611, 14.477, 5.661], [3.144, 2.762, 5.5], [3.144, 8.476, 5.5], [3.144, 14.189, 5.5], [5.408, 5.619, 5.5], [5.408, 11.332, 5.5], [5.408, 17.046, 5.5], [1.687, 4.556, 7.308], [1.687, 10.269, 7.308], [1.687, 15.982, 7.308], [1.162, 1.699, 7.308], [1.162, 7.413, 7.308], [1.162, 13.126, 7.308], [2.841, 2.872, 7.51], [2.841, 8.585, 7.51], [2.841, 14.298, 7.51], [0.008, 0.015, 7.51], [0.008, 5.728, 7.51], [0.008, 11.441, 7.51], [4.032, 1.195, 7.791], [4.032, 6.908, 7.791], [4.032, 12.621, 7.791], [4.521, 4.052, 7.792], [4.521, 9.765, 7.792], [4.521, 15.478, 7.792], [2.874, 5.556, 9.565], [2.874, 11.269, 9.565], [2.874, 16.982, 9.565], [5.68, 2.699, 9.565], [5.68, 8.412, 9.565], [5.68, 14.125, 9.565], [2.492, 2.936, 9.552], [2.492, 8.65, 9.552], [2.492, 14.363, 9.552], [0.359, 0.08, 9.552], [0.359, 5.793, 9.552], [0.359, 11.506, 9.552], [4.472, 4.092, 11.308], [4.472, 9.806, 11.308], [4.472, 15.519, 11.308], [4.083, 1.236, 11.308], [4.083, 6.949, 11.308], [4.083, 12.662, 11.308], [0.0, 0.0, 11.568], [0.0, 5.713, 11.568], [0.0, 11.426, 11.568], [2.852, 2.857, 11.568], [2.852, 8.57, 11.568], [2.852, 14.283, 11.568], [1.236, 1.616, 11.854], [1.236, 7.33, 11.854], [1.236, 13.043, 11.854], [1.615, 4.473, 11.854], [1.615, 10.186, 11.854], [1.615, 15.899, 11.854], [2.823, 0.169, 13.584], [2.817, 5.852, 13.59], [2.82, 11.578, 13.584], [0.036, 3.008, 13.593], [0.023, 8.719, 13.574], [0.035, 14.45, 13.587], [3.228, 2.816, 13.61], [3.218, 8.48, 13.606], [3.23, 14.21, 13.599], [5.326, 5.63, 13.615], [5.327, 11.347, 13.599], [5.332, 17.085, 13.602], [1.628, 4.495, 15.384], [1.605, 10.176, 15.355], [1.617, 15.914, 15.338], [1.247, 1.637, 15.357], [1.198, 7.346, 15.368], [1.248, 13.035, 15.352], [2.856, 2.873, 15.638], [2.835, 8.553, 15.622], [2.853, 14.3, 15.609], [5.712, 0.026, 15.622], [5.697, 5.712, 15.641], [5.702, 11.424, 15.61], [4.103, 1.267, 15.913], [4.078, 6.954, 15.949], [4.109, 12.693, 15.907], [4.462, 4.112, 15.99], [4.427, 9.833, 15.898], [4.468, 15.549, 15.907], [2.893, 5.578, 17.722], [2.877, 11.306, 17.562], [2.895, 16.979, 17.575], [5.657, 2.763, 17.734], [5.656, 8.486, 17.574], [5.667, 14.097, 17.589], [2.482, 2.935, 17.699], [2.414, 8.604, 17.68], [2.426, 14.384, 17.646], [0.432, 0.126, 17.663], [0.393, 5.738, 17.703], [0.409, 11.45, 17.666], [4.364, 4.172, 19.752], [4.319, 9.958, 19.194], [4.426, 15.559, 19.193], [4.094, 1.268, 19.254], [4.31, 7.115, 19.246], [4.119, 12.737, 19.226], [-0.044, 17.089, 19.628], [0.047, 5.747, 19.708], [-0.056, 11.436, 19.664], [2.792, 2.757, 19.702], [2.915, 8.577, 19.653], [2.867, 14.281, 19.642], [1.032, 1.656, 20.097], [1.591, 7.106, 20.199], [1.196, 13.092, 19.91], [1.55, 4.374, 19.878], [1.417, 9.997, 20.133], [1.705, 16.008, 20.047], [5.161, 11.633, 22.26], [6.742, 26.617, 22.044], [9.321, 14.145, 22.237], [6.088, 18.998, 22.008], [7.726, 16.368, 21.999], [4.369, 21.312, 21.913], [8.208, 23.921, 22.006], [6.272, 14.005, 22.178], [8.155, 11.762, 22.191], [4.756, 16.54, 22.218], [7.175, 21.432, 22.246], [8.89, 18.935, 22.268], [5.27, 23.776, 22.298], [3.919, 26.311, 22.204], [6.846, 12.632, 24.331], [8.429, 27.344, 24.314], [5.268, 15.068, 24.332], [7.718, 20.031, 24.355], [9.358, 17.526, 24.39], [6.101, 22.432, 24.368], [4.342, 24.914, 24.386], [3.982, 12.632, 24.382], [5.611, 27.282, 24.337], [8.051, 15.114, 24.31], [4.9, 19.999, 24.242], [6.528, 17.558, 24.236], [8.934, 22.462, 24.226], [7.207, 24.903, 24.244], [4.396, 11.131, 26.472], [6.025, 25.822, 26.472], [8.469, 13.579, 26.472], [5.21, 18.476, 26.472], [6.84, 16.028, 26.472], [9.284, 20.925, 26.472], [7.655, 23.374, 26.472], [5.618, 13.58, 26.472], [7.247, 11.131, 26.472], [3.988, 16.028, 26.472], [6.432, 20.925, 26.472], [8.062, 18.476, 26.472], [4.803, 23.374, 26.472], [8.877, 25.822, 26.472], [5.998, 12.094, 28.688], [7.628, 26.785, 28.688], [4.369, 14.543, 28.688], [6.813, 19.44, 28.688], [8.443, 16.991, 28.688], [5.184, 21.888, 28.688], [9.257, 24.337, 28.688], [8.85, 12.094, 28.688], [4.776, 26.785, 28.688], [7.22, 14.543, 28.688], [3.962, 19.44, 28.688], [5.591, 16.991, 28.688], [8.035, 21.888, 28.688], [6.406, 24.337, 28.688]]}, "structure_relaxed_by_DFT": {"cell_angstrom": [[5.703, 0.0, 0.0], [0.0, 17.14, 0.0], [0.0, 0.0, 34.188]], "elements": ["Sr", "Sr", "Sr", "Sr", "Sr", "Sr", "O", "O", "O", "O", "O", "O", "O", "O", "O", "O", "O", "O", "Sn", "Sn", "Sn", "Sn", "Sn", "Sn", "O", "O", "O", "O", "O", "O", "Sr", "Sr", "Sr", "Sr", "Sr", "Sr", "O", "O", "O", "O", "O", "O", "O", "O", "O", "O", "O", "O", "Sn", "Sn", "Sn", "Sn", "Sn", "Sn", "O", "O", "O", "O", "O", "O", "Sr", "Sr", "Sr", "Sr", "Sr", "Sr", "O", "O", "O", "O", "O", "O", "O", "O", "O", "O", "O", "O", "Sn", "Sn", "Sn", "Sn", "Sn", "Sn", "O", "O", "O", "O", "O", "O", "Sr", "Sr", "Sr", "Sr", "Sr", "Sr", "O", "O", "O", "O", "O", "O", "O", "O", "O", "O", "O", "O", "Sn", "Sn", "Sn", "Sn", "Sn", "Sn", "O", "O", "O", "O", "O", "O", "Cu", "Cu", "Cu", "Cu", "Cu", "Cu", "Cu", "Au", "Au", "Au", "Au", "Au", "Au", "Au", "Cu", "Cu", "Cu", "Cu", "Cu", "Cu", "Cu", "Au", "Au", "Au", "Au", "Au", "Au", "Au", "Cu", "Cu", "Cu", "Cu", "Cu", "Cu", "Cu", "Au", "Au", "Au", "Au", "Au", "Au", "Au", "Cu", "Cu", "Cu", "Cu", "Cu", "Cu", "Cu", "Au", "Au", "Au", "Au", "Au", "Au", "Au"], "positions_angstrom": [[2.941, 0.195, 5.661], [2.941, 5.908, 5.661], [2.941, 11.621, 5.661], [5.611, 3.051, 5.661], [5.611, 8.764, 5.661], [5.611, 14.477, 5.661], [3.144, 2.762, 5.5], [3.144, 8.476, 5.5], [3.144, 14.189, 5.5], [5.408, 5.619, 5.5], [5.408, 11.332, 5.5], [5.408, 17.046, 5.5], [1.687, 4.556, 7.308], [1.687, 10.269, 7.308], [1.687, 15.982, 7.308], [1.162, 1.699, 7.308], [1.162, 7.413, 7.308], [1.162, 13.126, 7.308], [2.841, 2.872, 7.51], [2.841, 8.585, 7.51], [2.841, 14.298, 7.51], [0.008, 0.015, 7.51], [0.008, 5.728, 7.51], [0.008, 11.441, 7.51], [4.032, 1.195, 7.791], [4.032, 6.908, 7.791], [4.032, 12.621, 7.791], [4.521, 4.052, 7.792], [4.521, 9.765, 7.792], [4.521, 15.478, 7.792], [2.874, 5.556, 9.565], [2.874, 11.269, 9.565], [2.874, 16.982, 9.565], [5.68, 2.699, 9.565], [5.68, 8.412, 9.565], [5.68, 14.125, 9.565], [2.492, 2.936, 9.552], [2.492, 8.65, 9.552], [2.492, 14.363, 9.552], [0.359, 0.08, 9.552], [0.359, 5.793, 9.552], [0.359, 11.506, 9.552], [4.472, 4.092, 11.308], [4.472, 9.806, 11.308], [4.472, 15.519, 11.308], [4.083, 1.236, 11.308], [4.083, 6.949, 11.308], [4.083, 12.662, 11.308], [0.0, 0.0, 11.568], [0.0, 5.713, 11.568], [0.0, 11.426, 11.568], [2.852, 2.857, 11.568], [2.852, 8.57, 11.568], [2.852, 14.283, 11.568], [1.236, 1.616, 11.854], [1.236, 7.33, 11.854], [1.236, 13.043, 11.854], [1.615, 4.473, 11.854], [1.615, 10.186, 11.854], [1.615, 15.899, 11.854], [2.824, 0.172, 13.577], [2.82, 5.849, 13.589], [2.825, 11.568, 13.577], [0.03, 3.008, 13.591], [0.022, 8.707, 13.574], [0.031, 14.445, 13.579], [3.227, 2.814, 13.6], [3.219, 8.477, 13.598], [3.234, 14.203, 13.586], [5.326, 5.639, 13.607], [5.325, 11.346, 13.588], [5.326, 17.085, 13.59], [1.608, 4.479, 15.342], [1.598, 10.163, 15.328], [1.602, 15.901, 15.303], [1.255, 1.621, 15.328], [1.211, 7.334, 15.355], [1.256, 13.023, 15.32], [2.848, 2.875, 15.626], [2.842, 8.551, 15.613], [2.851, 14.296, 15.586], [5.706, 0.027, 15.603], [5.698, 5.709, 15.633], [5.705, 11.422, 15.591], [4.1, 1.269, 15.883], [4.086, 6.952, 15.932], [4.117, 12.696, 15.883], [4.449, 4.114, 15.961], [4.427, 9.835, 15.872], [4.458, 15.55, 15.875], [2.892, 5.591, 17.745], [2.874, 11.32, 17.558], [2.879, 16.978, 17.545], [5.648, 2.778, 17.733], [5.683, 8.507, 17.567], [5.668, 14.101, 17.568], [2.462, 2.938, 17.666], [2.432, 8.604, 17.645], [2.422, 14.372, 17.598], [0.425, 0.113, 17.621], [0.396, 5.698, 17.675], [0.413, 11.448, 17.625], [4.335, 4.179, 19.683], [4.32, 9.977, 19.139], [4.407, 15.561, 19.127], [4.086, 1.267, 19.181], [4.346, 7.134, 19.186], [4.138, 12.752, 19.192], [-0.069, 17.081, 19.586], [0.044, 5.75, 19.684], [-0.043, 11.435, 19.628], [2.779, 2.729, 19.668], [2.945, 8.581, 19.621], [2.866, 14.284, 19.592], [1.001, 1.648, 20.028], [1.659, 7.046, 20.084], [1.223, 13.077, 19.866], [1.516, 4.333, 19.865], [1.399, 9.946, 20.047], [1.697, 16.013, 19.966], [5.154, 11.659, 22.208], [6.768, 26.634, 21.972], [9.368, 14.136, 22.183], [6.054, 18.962, 21.914], [7.717, 16.373, 21.9], [4.324, 21.282, 21.791], [8.198, 23.917, 21.903], [6.305, 14.034, 22.132], [8.133, 11.758, 22.156], [4.731, 16.535, 22.169], [7.138, 21.408, 22.208], [8.858, 18.921, 22.238], [5.257, 23.718, 22.262], [3.945, 26.288, 22.158], [6.884, 12.664, 24.264], [8.499, 27.364, 24.25], [5.319, 15.115, 24.277], [7.808, 20.084, 24.314], [9.461, 17.59, 24.352], [6.21, 22.485, 24.332], [4.438, 24.958, 24.338], [3.998, 12.66, 24.292], [5.655, 27.312, 24.244], [8.081, 15.151, 24.207], [4.958, 20.053, 24.119], [6.586, 17.592, 24.112], [8.976, 22.51, 24.097], [7.25, 24.942, 24.116], [4.372, 11.114, 26.351], [6.002, 25.805, 26.351], [8.446, 13.563, 26.351], [5.187, 18.46, 26.351], [6.817, 16.011, 26.351], [9.261, 20.908, 26.351], [7.631, 23.357, 26.351], [5.594, 13.563, 26.351], [7.224, 11.114, 26.351], [3.965, 16.011, 26.351], [6.409, 20.908, 26.351], [8.039, 18.46, 26.351], [4.78, 23.357, 26.351], [8.854, 25.805, 26.351], [5.975, 12.078, 28.567], [7.605, 26.769, 28.567], [4.346, 14.526, 28.567], [6.79, 19.423, 28.567], [8.419, 16.974, 28.567], [5.16, 21.872, 28.567], [9.234, 24.32, 28.567], [8.827, 12.078, 28.567], [4.753, 26.769, 28.567], [7.197, 14.526, 28.567], [3.938, 19.423, 28.567], [5.568, 16.974, 28.567], [8.012, 21.872, 28.567], [6.383, 24.32, 28.567]]}, "notes_on_the_results": {"warnings": ["The ceramic's top, from which the height is taken, is at its highest O, and 0.21 Å above the bare face's. Of the atoms in its outer 1 Å, 4 of 12 O have risen by 0.15 to 0.26 Å and 5 of 12 O have sunk by 0.23 to 0.30 Å. The rest have kept their heights within 0.1 Å."]}, "run_times": ["search of a film's placings with PET-MAD (176 atoms): 147 s on 16 vCPUs (Intel Xeon).", "r²SCAN+rVV10 relaxation of a slab, 5 runs (56 to 176 atoms): 162 to 1,908 s each on 16 vCPUs (AMD EPYC, Intel Xeon).", "r²SCAN+rVV10 levels of a slab (176 atoms): 418 s on 16 vCPUs (AMD EPYC)."]}